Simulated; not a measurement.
{"formula": "Cs2HfI5Cl", "space_group": "I4mm", "property": "Bader charges", "method": {"name": "r²SCAN+rVV10, with Bader's analysis of the density", "program": "our DFT code", "known_error": "In our tests on over 100 crystals, our DFT code's and VASP's mean charges of an element differed by 0.01 e in the median, and by about 0.3 e at most, in perchlorates, where our DFT code's match a calculation with all the electrons."}, "notes": ["A Bader charge is not an oxidation state: in a salt it's usually smaller, and in an alloy it also counts how the atoms share the space.", "Our own script averages the atoms' charges, and gives any maximum of the density on a bond between two like atoms of a non-metal or metalloid to those atoms.", "The values leave out spin–orbit coupling.", "The remaining notes are on the crystal's structure and ground state.", "The gap of a halide in r²SCAN+rVV10 is typically 25 to 35% too narrow, by our tests.", "With spin–orbit coupling a gap in r²SCAN+rVV10 is usually too narrow, so it needn't be nearer the real one than the gap without."], "structure": {"cell": {"a": 8.173, "c": 11.23}, "sites": [["Cs", "4b", 0, 0.5, 0], ["Hf", "2a", 0, 0, 0.2441], ["I", "2a", 0, 0, 0.4981], ["I", "8c", 0.2467, 0.2467, 0.25], ["Cl", "2a", 0, 0, 0.0293]], "relaxed_in": "r²SCAN+rVV10", "starting_structure": "a calculated one from the Alexandria database"}, "values": {"mean_charges_e": {"Cs": 0.85, "Hf": 2.18, "I": -0.63, "Cl": -0.7}, "mean_basin_volumes_Å3": {"Cs": 40.0, "Hf": 13.5, "I": 48.9, "Cl": 36.3}}, "ground_state": {"method": "r²SCAN+rVV10", "program": "our DFT code", "energy_above_hull_meV_per_atom": 11, "magnetic_order": "none"}, "run_times": {"this_property": ["Our DFT code, r²SCAN+rVV10 single point with Bader charges (9 atoms, 5×5×5 k-mesh): 62 s on 4 vCPUs (Intel Xeon)."]}}